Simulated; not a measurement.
{"material": "P6/mmm La₁₀Si₈O₃(10-10) on Pnma Co₂Si(001)", "family": "joints between two conductors", "design": {"substrate": "Co2Si", "film": "La10Si8O3", "fit": 1}, "method": "One abrupt interface between two stoichiometric slabs in vacuum, at 0 K, with the film strained to the substrate. Indices are on the axes of each space group's standard setting. Each crystal was relaxed beforehand in r²SCAN+rVV10 in VASP. The learned potential PET-MAD ranked its faces and endings, and with D3 chose the arrangement, and but for magnetic metals and some other magnets set the film's thinning and inner displacements and each slab's far face, which DFT holds as they are. r²SCAN+rVV10 in our DFT code (PAW, 480 eV, dipole correction) relaxed up to 6 Å on each side of the interface, and the same atoms of each slab alone, for up to three pairs of endings. The values are those of the pair with the highest work of separation less the cost of its two cuts, which is the potential's less what the bare slabs gain in DFT.", "check_against_measurements": {"summary": "The works were compared with published values for 30 pairs. The 6 pairs of solid elements, whose values rest on estimated surface energies, were 0.27 J/m² off (root mean square), but the 24 of a metal on a carbide, nitride or boride, mostly measured as liquid drops and then raised by 28% (the median by which the solid metals' calculated surface energies exceed their liquids' measured surface tensions), were 1.3 J/m² too high on average, and their differences hardly beat predicting none (1.15 against 1.26 J/m²). The work functions of 41 faces, nearly all of elements, were 0.31 eV off, and 0.11 eV too low on average. Works between other compounds, and the distance, are unchecked. About a fifth of the library was added after this comparison: most of its magnets, ordered alloys and semimetals, every crystal of over 24 atoms, and those with Pr, Nd or a noble gas.", "properties": {"work of separation": {"bar": "missed, with an error in a change of 1.18 J/m², against a bar of 0.45 and 1.44 for predicting no change", "least_change_taken_as_resolved": "1.45 J/m²"}, "contact potential": {"bar": "missed, with an error in a change of 0.41 eV, against a bar of 0.30 and 0.82 for predicting no change", "least_change_taken_as_resolved": "0.45 eV"}}}, "warnings": ["Co₂Si is taken to have no magnetic order, and so has no spin here, whether or not r²SCAN would give it a moment.", "Nothing tests how far the two crystals would react in time, or whether this interface could be grown. Other faces, endings or oxygen contents can give very different values."], "substrate": {"formula": "Co2Si", "space_group": "Pnma", "lattice_lengths_A": [4.798, 3.659, 6.982], "face": "(001)", "cells_in_the_ending": 1, "outer_planes_before_relaxing": "CoSi, Co at 1.1 Å, Co at 1.5 Å, CoSi at 2.4 Å", "on_the_relaxed_bare_face": "each element's outermost atom lies at a depth of 0.0 Å for Co and 0.2 Å for Si", "bare_work_function_eV": 4.78}, "film": {"formula": "La10Si8O3", "space_group": "P6/mmm", "lattice_lengths_A": [10.943, 10.943, 4.663], "face": "(10-10)", "cells_in_the_ending": 1, "outer_planes_before_relaxing": "La₂Si₂, Si at 1.2 Å, La at 2.0 Å, La₂O₂ at 2.7 Å", "on_the_relaxed_bare_face": "each element's outermost atom lies at a depth of 0.0 Å for La, 0.0 Å for Si and 2.4 Å for O", "note": "The lattice lengths are the unstrained crystal's, and the bare levels the strained film's.", "bare_work_function_eV": 2.98}, "fit": "1 cell of La₁₀Si₈O₃(10-10) on 3 of Co₂Si(001), with [0001] along [100], in 52.7 Å² and 114 atoms; the film is strained by +2.9% and +0.3% in the plane and −1.1% along its normal", "values": {"work_of_separation_J_per_m2": 2.84, "shortest_distance_across_A": 2.22, "contact_potential_eV": -1.81}, "standard_errors": {}, "definitions": {"work_of_separation_J_per_m2": "The energy to part the interface into two relaxed slabs, with the film still strained.", "shortest_distance_across_A": "The shortest distance between an atom of the substrate and one of the film.", "contact_potential_eV": "The film's work function less the substrate's, on the bare faces that join."}, "search": ["the learned potential PET-MAD, with D3's dispersion, relaxed 32 placings of 3 pairs of endings, and has a work of separation of 3.14 J/m² for this one", "Co₂Si ends, before relaxing and in one cell of its face, in CoSi, Co at 1.1 Å, Co at 1.5 Å, CoSi at 2.4 Å", "La₁₀Si₈O₃ ends, before relaxing and in one cell of its face, in La₂Si₂, Si at 1.2 Å, La at 2.0 Å, La₂O₂ at 2.7 Å"], "other_endings": ["in the same DFT with La₁₀Si₈O₃ ending in La₂Si₂O, La₂Si₂ at 2.0 Å, which ranks 0.26 J/m² behind: contact potential −1.67 eV and work of separation 2.58 J/m², with a bare work function of 3.11 eV for La₁₀Si₈O₃ and Si–Co nearest across (its joined cell's furthest atom, of Si, moved 0.79 Å)", "in the same DFT with La₁₀Si₈O₃ ending in LaO, La at 0.8 Å, Si at 1.6 Å, La₂Si₂ at 2.7 Å (the cut goes through a plane of La₂O₂, and leaves it partly filled, with LaO), which ranks 0.52 J/m² behind: contact potential −2.40 eV and work of separation 2.30 J/m², with a bare work function of 2.38 eV for La₁₀Si₈O₃ and La–Co nearest across (its joined cell's furthest atom, of La, moved 1.82 Å; less sure, for a rearranged joined cell and the start of a reaction or of mixing)"], "bonding": "shortest distance across 2.22 Å (Si–Co, the film's atom first); contacts within 1.17 times their covalent radii and 0.7 Å of both atoms' shortest: Si–Co 5.7 per nm² at 2.22–2.71 Å, Si–Si 3.8 per nm² at 2.50–2.51 Å, La–Co 15.2 per nm² at 2.88–3.53 Å, La–Si 7.6 per nm² at 2.96–3.04 Å", "structure": {"cell_A": [[0.0, 4.798, 0.0], [-10.978, 0.0, 0.0], [0.0, 0.0, 44.8]], "symbols": "Co Si Co Co Si Co Co Si Co Co Si Co Co Si Co Co Si Co Co Si Co Co Si Co Co Si Co Co Si Co Co Si Co Co Si Co Co Si Co Co Si Co Co Si Co Co Si Co Co Si Co Co Si Co Co Si Co Co Si Co Co Si Co Co Si Co Co Si Co Co Si Co La La Si Si O La La Si Si Si La La La O O La Si Si Si La La La La Si Si O La La Si Si Si La La La O O La Si Si Si La La", "substrate_atoms": 72, "positions_from_the_learned_potential_A": [[-6.4, 1.4, 6.83], [-6.41, 3.73, 6.99], [-4.58, 0.18, 7.75], [-4.58, 2.61, 8.1], [-6.41, 1.5, 9.02], [-6.4, 3.97, 9.28], [-4.58, 0.81, 10.12], [-4.57, 3.32, 10.4], [-6.4, 2.22, 11.22], [-6.4, 4.62, 11.65], [-4.57, 0.95, 12.42], [-4.57, 3.22, 12.7], [-6.4, 1.57, 13.61], [-6.4, 3.84, 13.89], [-4.57, 0.18, 14.66], [-4.57, 2.58, 15.1], [-6.4, 1.47, 15.9], [-6.4, 3.99, 16.19], [-4.57, 0.81, 17.04], [-4.57, 3.31, 17.29], [-6.4, 2.19, 18.18], [-6.4, 4.57, 18.64], [-4.63, 1.04, 19.26], [-4.55, 3.27, 19.56], [-2.75, 1.4, 6.83], [-2.75, 3.73, 6.99], [-0.92, 0.18, 7.75], [-0.92, 2.61, 8.1], [-2.75, 1.5, 9.02], [-2.75, 3.97, 9.28], [-0.92, 0.81, 10.12], [-0.91, 3.32, 10.4], [-2.74, 2.22, 11.22], [-2.74, 4.62, 11.65], [-0.91, 0.95, 12.42], [-0.91, 3.22, 12.7], [-2.74, 1.57, 13.61], [-2.74, 3.84, 13.89], [-0.92, 0.18, 14.66], [-0.92, 2.59, 15.11], [-2.74, 1.47, 15.9], [-2.73, 3.98, 16.19], [-0.92, 0.83, 17.03], [-0.91, 3.33, 17.4], [-2.74, 2.21, 18.22], [-2.76, 4.62, 18.6], [-0.91, 1.05, 19.24], [-0.9, 3.43, 19.76], [-10.06, 1.4, 6.83], [-10.07, 3.73, 6.99], [-8.24, 0.18, 7.75], [-8.24, 2.61, 8.1], [-10.06, 1.5, 9.02], [-10.06, 3.97, 9.28], [-8.24, 0.81, 10.12], [-8.23, 3.32, 10.4], [-10.06, 2.22, 11.22], [-10.06, 4.62, 11.65], [-8.23, 0.95, 12.42], [-8.23, 3.22, 12.7], [-10.06, 1.57, 13.61], [-10.06, 3.84, 13.89], [-8.24, 0.18, 14.66], [-8.24, 2.58, 15.09], [-10.07, 1.47, 15.9], [-10.08, 3.98, 16.19], [-8.24, 0.81, 17.03], [-8.24, 3.31, 17.29], [-10.07, 2.21, 18.22], [-10.04, 4.62, 18.59], [-8.17, 1.04, 19.24], [-8.26, 3.27, 19.55], [-6.35, 2.02, 37.79], [-0.86, 4.42, 37.97], [-4.06, 4.41, 37.94], [-8.65, 4.42, 37.94], [-0.86, 2.01, 37.43], [-2.87, 2.02, 36.01], [-9.83, 2.01, 36.01], [-7.54, 4.41, 35.9], [-5.16, 4.41, 35.9], [-0.86, 4.41, 34.81], [-6.35, 2.02, 33.97], [-9.09, 4.42, 33.24], [-3.6, 4.42, 33.24], [-9.1, 2.02, 33.24], [-3.61, 2.02, 33.24], [-0.86, 2.02, 32.5], [-6.35, 4.41, 31.69], [-10.65, 4.43, 30.6], [-2.05, 4.4, 30.6], [-4.31, 2.0, 30.53], [-8.39, 2.03, 30.53], [-0.86, 2.02, 28.56], [-6.35, 4.42, 28.55], [-9.45, 4.44, 28.56], [-3.25, 4.39, 28.56], [-6.35, 2.02, 28.56], [-8.4, 2.04, 26.58], [-4.31, 2.0, 26.58], [-2.05, 4.41, 26.51], [-10.65, 4.43, 26.51], [-6.37, 4.43, 25.41], [-0.88, 2.02, 24.71], [-3.65, 4.42, 23.93], [-9.09, 4.43, 23.91], [-3.57, 2.02, 24.04], [-9.1, 2.04, 24.0], [-6.39, 2.05, 22.93], [-0.89, 4.29, 22.21], [-5.17, 4.52, 21.29], [-7.56, 4.52, 21.25], [-9.95, 1.97, 21.39], [-2.82, 1.98, 21.4]], "relaxed_positions_A": [[-6.4, 1.4, 6.83], [-6.41, 3.73, 6.99], [-4.58, 0.18, 7.75], [-4.58, 2.61, 8.1], [-6.41, 1.5, 9.02], [-6.4, 3.97, 9.28], [-4.58, 0.81, 10.12], [-4.57, 3.32, 10.4], [-6.4, 2.22, 11.22], [-6.4, 4.62, 11.65], [-4.57, 0.95, 12.42], [-4.57, 3.22, 12.7], [-6.4, 1.57, 13.61], [-6.4, 3.84, 13.89], [-4.57, 0.2, 14.67], [-4.57, 2.6, 15.11], [-6.4, 1.46, 15.91], [-6.4, 3.98, 16.19], [-4.57, 0.83, 17.06], [-4.56, 3.33, 17.34], [-6.4, 2.18, 18.21], [-6.4, 4.56, 18.61], [-4.64, 1.03, 19.3], [-4.55, 3.29, 19.6], [-2.75, 1.4, 6.83], [-2.75, 3.73, 6.99], [-0.92, 0.18, 7.75], [-0.92, 2.61, 8.1], [-2.75, 1.5, 9.02], [-2.75, 3.97, 9.28], [-0.92, 0.81, 10.12], [-0.91, 3.32, 10.4], [-2.74, 2.22, 11.22], [-2.74, 4.62, 11.65], [-0.91, 0.95, 12.42], [-0.91, 3.22, 12.7], [-2.74, 1.57, 13.61], [-2.74, 3.84, 13.89], [-0.91, 0.21, 14.67], [-0.92, 2.62, 15.12], [-2.74, 1.47, 15.92], [-2.72, 3.98, 16.21], [-0.92, 0.85, 17.05], [-0.91, 3.36, 17.47], [-2.74, 2.2, 18.26], [-2.77, 4.62, 18.63], [-0.91, 1.03, 19.27], [-0.91, 3.39, 19.81], [-10.06, 1.4, 6.83], [-10.07, 3.73, 6.99], [-8.24, 0.18, 7.75], [-8.24, 2.61, 8.1], [-10.06, 1.5, 9.02], [-10.06, 3.97, 9.28], [-8.24, 0.81, 10.12], [-8.23, 3.32, 10.4], [-10.06, 2.22, 11.22], [-10.06, 4.62, 11.65], [-8.23, 0.95, 12.42], [-8.23, 3.22, 12.7], [-10.06, 1.57, 13.61], [-10.06, 3.84, 13.89], [-8.24, 0.2, 14.67], [-8.24, 2.6, 15.11], [-10.07, 1.47, 15.92], [-10.08, 3.98, 16.21], [-8.23, 0.83, 17.05], [-8.24, 3.33, 17.34], [-10.07, 2.2, 18.25], [-10.03, 4.62, 18.62], [-8.16, 1.03, 19.29], [-8.25, 3.28, 19.59], [-6.35, 1.99, 37.94], [-0.86, 4.4, 38.11], [-4.06, 4.39, 38.09], [-8.65, 4.39, 38.09], [-0.87, 1.99, 37.58], [-2.88, 1.99, 36.16], [-9.84, 1.99, 36.16], [-7.55, 4.39, 36.05], [-5.17, 4.39, 36.05], [-0.87, 4.39, 34.96], [-6.36, 1.99, 34.12], [-9.1, 4.39, 33.39], [-3.61, 4.39, 33.39], [-9.11, 1.99, 33.39], [-3.62, 1.99, 33.39], [-0.87, 1.99, 32.65], [-6.35, 4.39, 31.84], [-10.66, 4.4, 30.75], [-2.06, 4.38, 30.75], [-4.32, 1.97, 30.68], [-8.4, 2.01, 30.68], [-0.87, 1.99, 28.71], [-6.35, 4.39, 28.7], [-9.46, 4.41, 28.7], [-3.26, 4.36, 28.7], [-6.36, 1.99, 28.71], [-8.4, 2.01, 26.73], [-4.31, 1.97, 26.73], [-2.06, 4.38, 26.66], [-10.66, 4.4, 26.66], [-6.37, 4.39, 25.57], [-0.89, 2.0, 24.82], [-3.66, 4.39, 24.06], [-9.09, 4.4, 24.04], [-3.49, 1.99, 24.2], [-9.15, 2.01, 24.15], [-6.42, 2.03, 22.92], [-0.89, 4.24, 22.38], [-5.17, 4.49, 21.36], [-7.6, 4.49, 21.33], [-9.97, 1.92, 21.46], [-2.81, 1.92, 21.47]], "largest_force_eV_per_A": 0.02}, "notes_on_the_results": {"warnings": ["Co₂Si relaxed to a volume 6% under that of the measured structure from which it started."]}, "run_times": ["structure search with the learned potential PET-MAD and D3 (114 atoms): 228 s on 16 vCPUs (Intel Xeon).", "r²SCAN+rVV10 relaxation of a slab in our DFT code, 6 runs (42 to 114 atoms): 85 to 804 s each on 16 vCPUs (Intel Xeon).", "r²SCAN+rVV10 single point of a slab in our DFT code, 6 runs (42 to 114 atoms): 54 to 1,132 s each on 16 vCPUs (AMD EPYC, Intel Xeon).", "r²SCAN+rVV10 relaxation of a slab in our DFT code (42 atoms): 396 s on 16 vCPUs (Intel Xeon).", "r²SCAN+rVV10 single point of a slab in our DFT code (42 atoms): 279 s on 16 vCPUs (Intel Xeon)."]}